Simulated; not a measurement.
{"formula": "Cu2As2O7", "space_group": "C2/c", "property": "dielectric response", "method": {"name": "r²SCAN finite displacements for the vibrations and the Born charges, by forces and Berry phases, and HSE06 perturbation theory for the electronic permittivity, at 0 K, in its magnetic order", "program": "dft", "known_error": "In our tests of this method on magnetic insulators in which HSE06 gave a value, most of them with a U, the electronic permittivity was typically 5% from the measured one (12 crystals, whose mean errors reached 10%), and the static one typically 7% (15, many measured at room temperature, whose mean errors reached 21%)."}, "notes": ["Perturbation theory here doesn't take r²SCAN with spin, so the electronic permittivity is HSE06's, on the same structure.", "The indices and the reflectance, at normal incidence, hold well below the gap and above the vibrations, and the polarisability is by Clausius and Mossotti's relation. A single permittivity is a mean over directions, and the single index and the reflectance follow from the mean electronic permittivity. The principal indices are listed lowest first, and the birefringence is their spread.", "Tensors have x along a and y in the plane of a and b, and a Born tensor is that of the atom at its site's listed position, with a row for each direction of the field. An element's sites are numbered in the structure's order.", "The listed frequencies are harmonic, at Γ and transverse, with each degenerate set given once. Stability away from Γ wasn't calculated.", "The remaining notes are on the crystal's structure and ground state.", "r²SCAN can choose the wrong magnetic order, or give one to a crystal that really has none."], "caution": "Some of these results are doubtful; see the notes after them.", "values": {"static_permittivity": 7.75, "electronic_permittivity": 3.37, "ionic_permittivity": 4.38, "refractive_index": 1.84, "principal_refractive_indices": [1.744, 1.874, 1.889], "birefringence": 0.145, "reflectance_below_the_gap": 0.087, "electronic_polarisability_Å3_per_formula_unit": 14.6, "static_permittivity_tensor": [[6.49, 0, -0.8], [0, 7.07, 0], [-0.8, 0, 9.69]], "electronic_permittivity_tensor": [[3.13, 0, 0.19], [0, 3.57, 0], [0.19, 0, 3.42]], "born_charges_e": [{"site": "Cu", "mean": 2.19, "tensor": [[1.77, 0.09, 0.29], [0.03, 2.69, -0.03], [0.41, -0.06, 2.11]]}, {"site": "As", "mean": 3.97, "tensor": [[3.8, 0.23, 0.35], [-0.32, 3.9, 0], [-0.09, 0.07, 4.2]]}, {"site": "O1", "mean": -1.95, "tensor": [[-3.5, 0, 0.64], [0, -1.11, 0], [0.67, 0, -1.25]]}, {"site": "O2", "mean": -1.83, "tensor": [[-1.33, -0.17, -0.75], [-0.17, -1.69, 0.07], [-0.68, 0.12, -2.46]]}, {"site": "O3", "mean": -1.63, "tensor": [[-1.09, -0.3, -0.26], [-0.26, -2.27, -0.71], [-0.12, -0.68, -1.53]]}, {"site": "O4", "mean": -1.72, "tensor": [[-1.39, 0.06, 0.05], [0.17, -2.08, -0.75], [0.15, -0.78, -1.68]]}], "infrared_active_frequencies_cm-1": [69, 82, 93, 123, 141, 177, 188, 210, 221, 237, 254, 271, 290, 295, 319, 347, 367, 381, 406, 448, 499, 520, 533, 756, 775, 803, 836, 865, 910, 912], "permittivity_that_each_adds": [0.08, 0.83, 0.0, 0.0, 0.3, 0.43, 0.01, 0.0, 0.35, 0.14, 0.0, 0.34, 0.19, 0.0, 0.08, 0.02, 0.12, 0.03, 0.04, 0.28, 0.25, 0.07, 0.0, 0.26, 0.01, 0.21, 0.11, 0.04, 0.04, 0.11], "other_optical_frequencies_cm-1": [64, 81, 86, 107, 115, 120, 138, 163, 170, 182, 210, 229, 248, 254, 281, 293, 302, 350, 359, 368, 381, 391, 445, 484, 486, 514, 798, 822, 858, 871, 881, 907, 934], "highest_polar_longitudinal_frequency_cm-1": 981}, "structure": {"cell": {"a": 7.385, "b": 8.224, "c": 9.829, "beta": 112.04}, "sites": [["Cu", "8f", 0.0333, 0.1836, 0.49], ["As", "8f", 0.1945, 0.4854, 0.7062], ["O", "4e", 0, 0.5849, 0.25], ["O", "8f", 0.1136, -0.0001, 0.6306], ["O", "8f", 0.1575, 0.3413, 0.1151], ["O", "8f", 0.2322, 0.3312, 0.6086]], "relaxed_in": "r²SCAN", "starting_structure": "a measured one from the Crystallography Open Database"}, "ground_state": {"method": "r²SCAN", "program": "dft", "energy_above_hull_meV_per_atom": 1, "magnetic_order": "antiferromagnetic"}, "notes_on_the_results": {"notes": ["Of the 4.38 that the ions add to the mean permittivity, 0.83 comes from the vibration at 82 cm⁻¹ (kinetic energy 56% O, 33% Cu and 11% As) and 0.43 from that at 177 cm⁻¹ (75% O and 20% Cu). The polar vibrations' mean frequency, weighted by what each adds and taken over inverse squares, is 157 cm⁻¹. That leaves out those under 82 cm⁻¹, which together add only 0.08.", "The lowest optical vibration's kinetic energy is 77% O and 20% As, and the highest one's 85% O and 15% As.", "Where the gap without exact exchange is narrow or closed, as it is here, HSE06's electronic permittivity can be far off.", "The structure's symmetry forbids piezoelectricity.", "For comparison, the crystal was relaxed again and calculated wholly in PBEsol, with a U of 7 eV on Cu. Its volume there is 0.3% larger. That gives a mean electronic permittivity of 4.19 and a static one of 8.95, with the lowest vibration at 66 cm⁻¹. That relaxation, and any run in PBEsol with phonons or Berry phases, count in this record's times, but not in its values.", "The remaining notes are on the crystal's structure and ground state.", "Without a U, the gap in r²SCAN of a compound with moments on an open d shell can be several times too narrow."]}, "run_times": {"this_property": ["r²SCAN finite-difference Γ-point phonons with their ground state (44 atoms, 48 k-points, spin-polarised): 2.3 h on 16 vCPUs (AMD EPYC).", "r²SCAN single point with Berry-phase polarisation, 34 runs (44 atoms, 100 k-points, spin-polarised): 6.0 to 25 min each on 16 vCPUs, summing to 7.5 h.", "HSE06 single point (44 atoms, 20 k-points, spin-polarised): 2.5 min on 16 vCPUs (AMD EPYC).", "HSE06 DFPT permittivity and Born charges with their ground state (44 atoms, 20 k-points, spin-polarised): 2.0 h on 32 vCPUs (AMD EPYC).", "PBEsol+U single point, 3 runs (44 atoms, spin-polarised): from 13 s (3×3×3 k-mesh) to 32 s (72 k-points) on 16 vCPUs (AMD EPYC), summing to 64 s.", "PBEsol+U search for the lowest filling of the orbitals (44 atoms, 6 k-points, spin-polarised, light settings): 79 s on 4 vCPUs (AMD EPYC).", "PBEsol+U relaxation (44 atoms, 3×3×3 k-mesh, spin-polarised, 7 steps): 29 s on 16 vCPUs (AMD EPYC).", "PBEsol+U single point with band energies, 3 runs (44 atoms, 72 k-points, spin-polarised): from 61 s (bands at 88 k-points) to 90 s (bands at 87 k-points) on 16 vCPUs (AMD EPYC), summing to 3.6 min.", "PBEsol+U DFPT Γ-point phonons, permittivity and Born charges with their ground state (44 atoms, 30 k-points, 48-point k-mesh for the field's response in a reduced basis, spin-polarised): 1.7 h on 32 vCPUs (AMD EPYC).", "Together these used 277 vCPU-hours."]}}